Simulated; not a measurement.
{"formula": "Ge2As2Te5", "space_group": "P-3m1", "property": "dielectric response", "method": {"name": "r²SCAN perturbation theory for the field, and r²SCAN+rVV10 finite displacements for the vibrations, at 0 K", "program": "dft", "known_error": "In our tests against measurements, in r²SCAN, electronic permittivities were typically 5% off (81 crystals)."}, "notes": ["The remaining notes are on the crystal's structure and ground state.", "The ground state's two gaps alone don't show whether spin–orbit coupling has inverted the bands.", "With spin–orbit coupling a gap in r²SCAN+rVV10 is usually too narrow, unless the bands are inverted, so it needn't be nearer the real one than the gap without."], "caution": "Some of these results are doubtful; see the notes after them.", "values": {"static_permittivity": null, "electronic_permittivity": null, "ionic_permittivity": null, "refractive_index": null, "principal_refractive_indices": null, "birefringence": null, "reflectance_below_the_gap": null, "electronic_polarisability_Å3_per_formula_unit": null, "static_permittivity_tensor": null, "electronic_permittivity_tensor": null, "born_charges_e": null, "infrared_active_frequencies_cm-1": null, "permittivity_that_each_adds": null, "other_optical_frequencies_cm-1": null, "highest_polar_longitudinal_frequency_cm-1": null}, "structure": {"cell": {"a": 4.117, "c": 16.741}, "sites": [["Ge", "2d", "1/3", "2/3", 0.1053], ["As", "2c", 0, 0, 0.3181], ["Te", "1a", 0, 0, 0], ["Te", "2d", "1/3", "2/3", 0.4101], ["Te", "2d", "1/3", "2/3", 0.7925]], "relaxed_in": "r²SCAN+rVV10", "starting_structure": "a calculated one from the Materials Project"}, "ground_state": {"method": "r²SCAN+rVV10", "program": "dft", "energy_above_hull_meV_per_atom": 30, "magnetic_order": "none"}, "notes_on_the_results": {"notes": ["The numbers that follow are only as calculated, and are too unsure to count as results. The response to a field didn't converge with the k-points. The DFT code puts the error of ε∞ at 19.", "Electronic permittivity ε∞, with the ions held: 77.99 in the plane of a and b and 47.51 along c, with a mean of 67.83. Well below the gap and above the vibrations, the mean gives a refractive index of 8.236, and the birefringence is 1.938, with the lower index for a field along c.", "Born charges in e, as means over directions: Ge +8.33 (principal values +6.02, +9.49 and +9.49), As +10.22 (principal values +4.72, +12.97 and +12.97), Te1 −8.43 (principal values −9.61, −9.61 and −6.08), Te2 −6.18 (principal values −8.59, −8.59 and −1.37), Te3 −8.15 (principal values −9.06, −9.06 and −6.34).", "The static permittivity is too unsure to count as a result. A vibration at Γ is imaginary, at 79i cm⁻¹, so in r²SCAN+rVV10 the crystal would distort, unless zero-point motion or heat holds it. The ions' response holds only at a minimum. Moving the atoms along the vibration at 79i cm⁻¹ would lower the space group to Cm or C2, or further, depending on how its components are combined. From the electrons and the real vibrations alone, the static permittivity would be 79.6 in the plane of a and b and 96.2 along c, with a mean of 85.1.", "Optical vibrations at Γ, without the longitudinal shift, in cm⁻¹: 79i* (×2), 27 (×2), 47, 57* (×2), 72*, 85 (×2), 98 (×2), 107*, 107, 109* (×2), 120* (×2), 125 (×2), 126*, 168, 189*, 193. Those marked * are infrared-active. The lowest optical vibration's kinetic energy is 39% As, 32% Te and 29% Ge, and the highest one's 73% As and 25% Te. With the field that a long polar wave brings, the polar vibrations reach 190 cm⁻¹ at most, so the highest frequency is still the 193 of one that isn't polar.", "By site, the lowest vibration's kinetic energy is 39% As, 29% Ge, 13% Te3 and 11% Te1.", "Spin–orbit coupling may invert the bands, and these values, which leave it out, could then be far off.", "The remaining notes are on the crystal's structure and ground state.", "In r²SCAN+rVV10, a gap as narrow as this crystal's is often half the real one, or less."]}, "run_times": {"this_property": ["r²SCAN+rVV10 finite-difference Γ-point phonons with their ground state (9 atoms, 225 k-points): 2.5 min on 16 vCPUs (AMD EPYC).", "r²SCAN DFPT permittivity and Born charges with their ground state (9 atoms, 225 k-points, 1,024-point k-mesh for the field's response in a reduced basis): 5.2 min on 16 vCPUs (AMD EPYC).", "r²SCAN DFPT permittivity and Born charges with their ground state (9 atoms, 784 k-points, 2,904-point k-mesh for the field's response in a reduced basis): 6.1 min on 32 vCPUs (AMD EPYC).", "Together these used 5.3 vCPU-hours."]}}